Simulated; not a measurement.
{"formula": "Fr3Rb(TeO3)2", "space_group": "P-3m1", "property": "refractive index and optical absorption", "method": {"name": "r²SCAN+rVV10 by independent particles, moved to HSE06's gap, without excitons, local fields, phonons or spin–orbit coupling", "program": "dft", "known_error": "In our tests on 54 crystals with direct gaps over 1.2 eV, it missed the refractive index measured below the gap by 3% on average, while Abbe numbers were about a quarter too high, and absorption near the edge was often only half the measured."}, "notes": ["If p, d or f levels of Te form a band edge, spin–orbit coupling mixes them, which can brighten a weak or forbidden transition, though not one that parity forbids, and can shrink the spread between polarisations.", "Coordinates of k are in the reciprocal axes of the conventional cell.", "The remaining notes are on the crystal's structure and ground state.", "Nearly all the compounds of Fr from which the hull is built are copies of like elements' compounds, so a missing competing phase is likelier than usual.", "The gap in r²SCAN+rVV10 is typically 20 to 30% too narrow, by our tests."], "values": {"refractive_index_at_long_wavelengths": 1.77, "electronic_permittivity": 3.14, "refractive_index_at_589_nm": 1.81, "refractive_index_at_589_nm_by_polarisation": {"across c": 1.83, "along c": 1.76}, "birefringence_at_long_wavelengths": 0.063, "birefringence_at_589_nm": 0.071, "abbe_number": 31, "onset_of_direct_absorption_at_1_per_μm_eV": 4.69, "onset_above_band_gap_eV": 0.14, "onset_of_direct_absorption_at_10_per_μm_eV": 4.78, "direct_absorption_at_589_nm_per_μm": 0, "efficiency_of_an_ideal_solar_cell_0.5_μm_thick_by_direct_absorption_percent": 0.0}, "structure": {"cell": {"a": 6.677, "c": 8.019}, "sites": [["Fr", "1a", 0, 0, 0], ["Fr", "2d", "1/3", "2/3", 0.3557], ["Rb", "1b", 0, 0, 0.5], ["Te", "2d", "1/3", "2/3", 0.8243], ["O", "6i", 0.1903, 0.8097, 0.7191]], "relaxed_in": "r²SCAN+rVV10", "starting_structure": "a guess, made by putting other elements into another crystal's structure, with its cell estimated from like compounds, by learned potentials and a fit to DFT's volumes"}, "ground_state": {"method": "r²SCAN+rVV10", "program": "dft", "energy_above_hull_meV_per_atom": 0, "magnetic_order": "none"}, "notes_on_the_results": {"notes": ["Every transition is moved up by 0.87 eV, which makes the least direct gap 4.69 eV, as in HSE06. The band gap in HSE06 is 4.56 eV, and without phonons nothing is absorbed between the two.", "The transition across r²SCAN+rVV10's least direct gap, at a point near k = (0.36, 0.27, 0.5), is weak: its Kane energy 2|p|²/m is 0.28 eV, as a mean over polarisations (0.42 across c and 0.01 along c). That is summed over the 2 transitions within about 0.03 eV of the lowest. The first transition at that point whose mean Kane energy is 1 eV or more lies 2.02 eV higher. But absorption is strong just above that gap, so the transition across the least direct gap doesn't describe the edge.", "Some polarisation reaches 1 per μm at 4.69 eV, and at 4.79 eV all of them do, a spread of 0.09 eV. By axis, it is first reached at 4.69 eV across c and 4.79 eV along c.", "Up to 12 eV, the mean ε₂, smoothed by 0.1 eV, has 5 peaks, of which the lowest in energy and the most prominent are 1.8 at 5.3 eV, 2.7 at 7.0 eV, 3.2 at 8.3 eV and 3.3 at 10.3 eV.", "The onsets share the error of HSE06's gap. In our tests on crystals other than halides to which it gave 4 to 6 eV, HSE06 missed 14 measured band gaps by 0.4 eV on average, nearly always too narrow, and 28 edges of absorption by as much, either way.", "The remaining notes are on the crystal's structure and ground state.", "The crystal's relaxation began in space group P321 with 12 atoms in the primitive cell, and ended within 0.03 Å of the higher symmetry of space group P-3m1."]}, "run_times": {"this_property": ["HSE06 single point with band energies (12 atoms, 18 k-points, bands at 3 k-points): 16 s on 16 vCPUs (Intel Xeon).", "r²SCAN+rVV10 single point with independent-particle optics, 2 runs (12 atoms, 72 k-points): 50 s (1 k-point for the optics, 29 empty bands) and 10 min (57 empty bands, k·p interpolation between the k-points) on 4 vCPUs (Intel Xeon).", "Together these used 48 vCPU-minutes."]}}